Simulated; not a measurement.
{"formula": "LiEuPSe4", "space_group": "Ama2", "property": "orbital make-up of the electronic states", "method": {"name": "r²SCAN+rVV10, with Löwdin's projections of the states", "program": "our DFT code", "known_error": "In our tests on 61 crystals, our DFT code and VASP agreed within 0.05 eV on a centre and 1 point on a share nine times in ten, but another choice of orbitals often changes a share by 10 to 60% of itself, and typically moves a centre by 0.1 eV, or by 0.3 for an early metal's d and 0.7 for a metal's p."}, "notes": ["Our DFT code projects the states on free atoms' orbitals, made orthogonal by Löwdin's method, and our own script averages over energy, so counts and shares are approximate.", "A shell's centre is the mean energy of the middle 80% of its filled states, over all its element's atoms, and its marks are the means around their 10% and 90% points. Its count includes its share of the bonds, so a formally empty shell has one too.", "Energies are from the valence-band top, and states are counted down to −12 eV, or −17 for Eu 5d, P 3p and Se 4p. A shell may have gaps between its marks, so its centre is a mean and needn't be a level. Weight in a distant band can pull a mark far out, and the centre too.", "The shares of the highest filled and the lowest empty state are means over any states that are degenerate with them. Those within 0.3 eV can differ, since a flatter band nearby can outweigh that state.", "The rest of the states lies in shells that aren't named, such as most elements' outer s, or in no orbital, as between the atoms. Most metals' empty p shells aren't projected on, so their neighbours' counts and shares take in part of that weight.", "The d shell of Eu is wide enough to take in part of the neighbours' states, so its weight in the filled states can be too high.", "These states are calculated without spin–orbit coupling, which would split Eu 4f and Se 4p.", "The remaining notes are on the crystal's structure and ground state.", "A real form can lie above another if it is made at high pressure or temperature. DFT can also misrank two forms, as r²SCAN puts rutile above anatase, and hcp Co above bcc.", "r²SCAN can make the volume of a compound of divalent Eu 5% too small.", "r²SCAN puts europium's filled 4f states too high, so the real gap may be much wider than r²SCAN's.", "r²SCAN+rVV10 can choose the wrong magnetic order, or give one to a crystal that really has none."], "caution": "The crystal's structure or ground state is in some doubt; see the notes after the results.", "values": {"filled_shells": {"Eu 5d": {"electrons_per_atom": 1.4, "centre_eV": null, "lower_mark_eV": null, "upper_mark_eV": -2.1}, "Eu 4f": {"electrons_per_atom": 6.9, "centre_eV": -0.1, "lower_mark_eV": -0.2, "upper_mark_eV": 0.0}, "P 3p": {"electrons_per_atom": 2.9, "centre_eV": null, "lower_mark_eV": null, "upper_mark_eV": -5.0}, "Se 4p": {"electrons_per_atom": 4.5, "centre_eV": -3.57, "lower_mark_eV": -6.7, "upper_mark_eV": -2.0}}, "shares_within_0.3_eV_of_the_valence_band_top_percent": {"Eu 4f": 97, "Se 4p": 1, "Eu 5d": 1, "the rest": 1}, "shares_within_0.3_eV_of_the_conduction_band_bottom_percent": {"Se 4p": 34, "Eu 4f": 30, "Eu 5d": 11, "P 3p": 1, "the rest": 23}, "shares_of_the_highest_filled_state_percent": {"Eu 4f": 96, "Se 4p": 2, "Eu 5d": 1}, "shares_of_the_lowest_empty_state_percent": {"Eu 4f": 66, "Se 4p": 16, "Eu 5d": 6, "the rest": 12}}, "structure": {"cell": {"a": 9.756, "b": 9.84, "c": 7.331}, "sites": [["Li", "4a", 0, 0, 0], ["Eu", "4a", 0, 0, 0.4737], ["P", "4b", 0.25, 0.2097, 0.9842], ["Se", "4b", 0.25, 0.0231, 0.1605], ["Se", "4b", 0.25, 0.3909, 0.1619], ["Se", "8c", 0.0594, 0.209, 0.8175]], "relaxed_in": "r²SCAN+rVV10", "starting_structure": "a calculated one from the Materials Project"}, "ground_state": {"method": "r²SCAN+rVV10", "program": "our DFT code", "energy_above_hull_meV_per_atom": 70, "magnetic_order": "antiferromagnetic"}, "notes_on_the_results": {"notes": ["Part of Eu 5d lies far down, among the s bands, which pull its lower mark down to −14.4 eV, and can pull its centre too, which comes out at −5.24 eV, so neither is given as a value.", "Part of P 3p lies far down, among the s bands, which pull its lower mark down to −14.2 eV, and can pull its centre too, which comes out at −7.77 eV, so neither is given as a value.", "The remaining notes are on the crystal's structure and ground state.", "Another structure of this formula, one built by analogy with a form of LiEuPS₄, in space group I4_1/acd, lies 42 meV per atom below the crystal."]}, "run_times": {"this_property": ["Our DFT code, r²SCAN+rVV10 single point with density of states (28 atoms, 36 k-points, 288-point k-mesh for the density of states, spin-polarised): 10 min on 16 vCPUs (AMD EPYC)."]}}